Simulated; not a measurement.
{"formula": "PuRh3", "space_group": "Pm-3m", "property": "altermagnetism and spin splitting", "method": {"name": "r²SCAN", "program": "dft", "known_error": "Its classing of a given order agreed with a second analysis for all 137 antiferromagnets in our tests, so it is as sure as the calculated order and structure."}, "notes": ["These values belong to the calculated collinear order, which may well not be the real one, and another order would have others.", "The values leave out spin–orbit coupling.", "The remaining notes are on the crystal's structure and ground state.", "A partly filled 5f shell has several states in r²SCAN, and a calculation can end in one that is up to 0.1 eV per atom above the lowest, with another gap and another ranking of the magnetic orders. In our tests, r²SCAN's volumes for metals with moments on plutonium ran from 6% too small to 10% too large.", "The moments on plutonium are the spins alone, without the orbital moment, which opposes the spin and is usually as large or larger. The real moments on plutonium, and their order, may be quite different, and in many such metals they vanish. With five 5f electrons plutonium's real moment is about 1 μB at most, and with six it is zero, so a larger spin here doesn't mean a larger real moment.", "DFT can miss strong correlation in the 5f bands of plutonium, so the real states at the Fermi level may be quite different.", "r²SCAN can give a metal moments that are too large, or that the real one lacks, and can choose the wrong order."], "structure": {"cell": {"a": 4.018}, "sites": [["Pu", "1a", 0, 0, 0], ["Rh", "3c", 0, 0.5, 0.5]], "relaxed_in": "r²SCAN", "starting_structure": "a measured one from the Crystallography Open Database"}, "values": {"is_altermagnet": false, "largest_spin_moment_within_a_sphere_μB": 4.03}, "ground_state": {"method": "r²SCAN", "program": "dft", "energy_above_hull_meV_per_atom": 0, "magnetic_order": "antiferromagnetic"}, "notes_on_the_results": {"notes": ["In the calculated order, spins are opposed in 2/3 of the Pu–Pu pairs at 4.02 Å and in 2/3 at 5.68 Å. The real crystal's pattern can be another.", "It isn't an altermagnet, since a translation takes one spin's atoms to the other's, which makes the two spins' bands the same at every k-point. None of the orders that were searched is one."]}}